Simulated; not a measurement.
{"formula": "Sm5Ga3", "space_group": "I4/mcm", "property": "Bader charges", "method": {"name": "r²SCAN, with Bader's analysis of the density", "program": "our DFT code", "known_error": "In our tests on ten compounds of lanthanides with 4f in the core, our DFT code's charge on the lanthanide was 0.03 to 0.08 e higher than VASP's, and no other element's differed by more."}, "notes": ["Sites are numbered by element in the order of the structure's list, and are given only where an element's atoms differ by 0.05 e or more.", "A Bader charge is not an oxidation state: in a salt it's usually smaller, and in an alloy it also counts how the atoms share the space.", "Our own script averages the atoms' charges, and gives any maximum of the density on a bond between two like atoms of a non-metal or metalloid to those atoms.", "Electrons between the atoms, as in an electride, count as an atom's unless the density has a maximum there.", "The remaining notes are on the crystal's structure and ground state.", "Sm is calculated as trivalent, with its 4f electrons held in the core, so their moment and levels are left out. Its PAW file is pslibrary's, regenerated with an added f projector that was set by agreement with VASP."], "caution": "The crystal's structure or ground state is in some doubt; see the notes after the results.", "structure": {"cell": {"a": 7.767, "c": 14.418}, "sites": [["Sm", "4c", 0, 0, 0], ["Sm", "16l", 0.1732, 0.6732, 0.1479], ["Ga", "4a", 0, 0, 0.25], ["Ga", "8h", 0.3821, 0.8821, 0]], "relaxed_in": "r²SCAN", "starting_structure": "a calculated one from the Materials Project"}, "values": {"mean_charges_e": {"Sm": 1.11, "Ga": -1.84}, "charges_of_unlike_sites_e": {"Sm1": 1.17, "Sm2": 1.09, "Ga1": -2.16, "Ga2": -1.68}, "mean_basin_volumes_Å3": {"Sm": 24.2, "Ga": 32.1}}, "ground_state": {"method": "r²SCAN", "program": "our DFT code", "energy_above_hull_meV_per_atom": 12, "magnetic_order_without_4f_moments": "ferromagnetic", "kind_of_order_is_decided_in_this_method": false}, "notes_on_the_results": {"notes": ["The remaining notes are on the crystal's structure and ground state.", "Another structure of this formula, a measured one (COD 2015028) in space group P4/ncc, lies 10 meV per atom below the crystal.", "The magnetic order is undecided, since the lowest states are too close to rank with confidence. DFT often gives a metal weak moments, outside its 4f shells, that the real one lacks, so this one's may not be real. In the real crystal, ordered 4f spins can induce such weak moments, and set their order."]}, "run_times": {"this_property": ["Our DFT code, r²SCAN single point with Bader charges, 2 runs (16 atoms, 200 k-points, spin-polarised): 64 to 67 s each on 16 vCPUs (AMD EPYC)."]}}